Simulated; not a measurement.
{"formula": "AlTi2O5", "space_group": "Cmcm", "property": "orbital make-up of the electronic states", "method": {"name": "r²SCAN+U (U = 1.4 eV on Ti), with Löwdin's projections of the states", "program": "our DFT code", "known_error": "In our tests on eleven compounds of Cr to Ni, VASP's U, which acts on other orbitals than our DFT code's, gave the d states 1 to 9 points more of the valence edge, in one made the lowest empty state another band's, and moved the d states' centre up by up to 0.4 eV and the anion's p down by up to 0.6 in the five where those were compared, while another choice of orbitals often changes a share by 10 to 60% of itself."}, "notes": ["Our DFT code projects the states on free atoms' orbitals, made orthogonal by Löwdin's method, and our own script averages over energy, so counts and shares are approximate.", "A shell's centre is the mean energy of the middle 80% of its filled states, over all its element's atoms, and its marks are the means around their 10% and 90% points. Its count includes its share of the bonds, so a formally empty shell has one too.", "What a shell has below the lowest energy that is counted, as in the 2s bands of N, O and F, is left out, so its count can be short.", "Energies are from the valence-band top, and states are counted down to −12 eV. A shell may have gaps between its marks, so its centre is a mean and needn't be a level. Weight in a distant band can pull a mark far out, and the centre too.", "The U lowers the filled states of the shell that it acts on and raises the empty ones, so these figures depend on its size.", "The shares of the highest filled and the lowest empty state are means over any states that are degenerate with them. Those within 0.3 eV can differ, since a flatter band nearby can outweigh that state.", "The rest of the states lies in shells that aren't named, such as most elements' outer s, or in no orbital, as between the atoms. Most metals' empty p shells aren't projected on, so their neighbours' counts and shares take in part of that weight.", "The remaining notes are on the crystal's structure and ground state.", "r²SCAN+U can choose the wrong magnetic order, or give one to a crystal that really has none.", "A U can give moments to a compound with one d electron that really has none, as it does the metal SrVO₃, and VO₂, whose ions really pair."], "caution": "The crystal's structure or ground state is in some doubt; see the notes after the results.", "structure": {"cell": {"a": 3.714, "b": 9.852, "c": 9.541}, "sites": [["Al", "4c", 0, 0.1889, 0.25], ["Ti", "8f", 0, 0.1312, 0.5737], ["O", "4c", 0, 0.7397, 0.25], ["O", "8f", 0, 0.0558, 0.1165], ["O", "8f", 0, 0.3128, 0.085]], "relaxed_in": "r²SCAN+U (U = 1.4 eV on Ti)", "starting_structure": "a calculated one from the Alexandria database"}, "values": {"filled_shells": {"Al 3p": {"electrons_per_atom": 0.6, "centre_eV": -6.97, "lower_mark_eV": -8.1, "upper_mark_eV": -4.9}, "Ti 3d": {"electrons_per_atom": 2.0, "centre_eV": -5.15, "lower_mark_eV": -7.7, "upper_mark_eV": -0.4}, "O 2p": {"electrons_per_atom": 5.0, "centre_eV": -5.65, "lower_mark_eV": -7.8, "upper_mark_eV": -4.0}}, "shares_within_0.3_eV_of_the_valence_band_top_percent": {"Ti 3d": 88, "O 2p": 10, "Al 3p": 1, "the rest": 2}, "shares_within_0.3_eV_of_the_conduction_band_bottom_percent": {"Ti 3d": 88, "O 2p": 10, "the rest": 2}, "shares_of_the_highest_filled_state_percent": {"Ti 3d": 84, "O 2p": 13, "the rest": 3}, "shares_of_the_lowest_empty_state_percent": {"Ti 3d": 94, "O 2p": 5}, "other_spins_edge_below_the_valence_band_top_eV": 3.49, "other_spins_edge_above_the_conduction_band_bottom_eV": 0.34, "top_and_bottom_have_opposite_spins": false}, "ground_state": {"method": "r²SCAN+U", "program": "our DFT code", "energy_above_hull_meV_per_atom": 34, "magnetic_order": "ferromagnetic", "kind_of_order_is_decided_in_this_method": false}, "notes_on_the_results": {"notes": ["The remaining notes are on the crystal's structure and ground state.", "The magnetic order is undecided, since the lowest states are too close to rank with confidence.", "The electrons with a U may settle in several states, and this is the lowest that a search found in this cell."]}, "run_times": {"this_property": ["Our DFT code, r²SCAN+U single point with density of states (16 atoms, 243 k-points, 1,536-point k-mesh for the density of states, spin-polarised): 31 s on 16 vCPUs (AMD EPYC)."]}}